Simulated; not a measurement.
{"formula": "Ag2MgGaF7", "space_group": "Imma", "property": "electric field gradients and quadrupole couplings", "method": {"name": "r²SCAN", "program": "dft", "known_error": "In our tests on 74 crystals, 83 quadrupole couplings of various elements lay typically 10% from the measured ones, and within 25% four times in five, though small ones can be far off."}, "notes": ["The gradients are for atoms at rest. Vzz is the tensor's principal value of largest size. A coupling is the size of eQVzz/h, for the isotope's tabulated quadrupole moment Q (Stone, IAEA, INDC(NDS)-0833, 2021). A site's number counts its element's sites in the structure's order.", "The remaining notes are on the crystal's structure and ground state.", "r²SCAN puts Cu's and Ag's filled d levels too high, so such a compound's gap is typically 1 to 2 eV too narrow, and can close."], "caution": "Some of these results are doubtful; see the notes after them.", "structure": {"cell": {"a": 7.255, "b": 10.188, "c": 7.671}, "sites": [["Ag", "4a", 0, 0, 0], ["Ag", "4c", 0.25, 0.25, 0.25], ["Mg", "4d", 0.25, 0.25, 0.75], ["Ga", "4b", 0, 0, 0.5], ["F", "4e", 0, 0.25, 0.8454], ["F", "8h", 0, 0.0919, 0.2831], ["F", "16j", 0.1882, 0.1141, 0.5744]], "relaxed_in": "r²SCAN", "starting_structure": "a calculated one from the Materials Cloud three-dimensional crystals database, as copied in the data set Massive Atomic Diversity"}, "values": {"sites": {"Ag1": {"Vzz_1e21_V_per_m2": -3.95, "asymmetry": 0.86}, "Ag2": {"Vzz_1e21_V_per_m2": 7.89, "asymmetry": 0.22}, "Mg": {"Vzz_1e21_V_per_m2": -0.99, "asymmetry": 0.15, "isotope": "25Mg", "quadrupole_coupling_size_MHz": 4.75, "highest_NQR_line_MHz": 1.42}, "Ga": {"Vzz_1e21_V_per_m2": 1.61, "asymmetry": 0.4, "Vzz_axis": "at 75° to its shortest bond (to F)", "isotope": "69Ga", "quadrupole_coupling_size_MHz": 6.67, "highest_NQR_line_MHz": 3.42}, "F1": {"Vzz_1e21_V_per_m2": 2.52, "asymmetry": 0.17}, "F2": {"Vzz_1e21_V_per_m2": 7.47, "asymmetry": 0.07}, "F3": {"Vzz_1e21_V_per_m2": 8.58, "asymmetry": 0.26}}}, "ground_state": {"method": "r²SCAN", "program": "dft", "energy_above_hull_meV_per_atom": 0, "magnetic_order": "none"}, "notes_on_the_results": {"notes": ["By Löwdin's projections, Ga's p orbital along the axis of Vzz holds 0.37 electrons, and the two across it 0.38 each on average. These counts move charge from anions to cations, so they compare only between sites with like neighbours, and to about 0.03 electron. In our tests an imbalance of under 0.2 electron followed the gradient poorly.", "Where the asymmetry is near 1, Vzz's sign and axis say little."]}, "run_times": {"this_property": ["r²SCAN single point with electric field gradients (22 atoms, 5×5×5 k-mesh): 18 s on 4 vCPUs (AMD EPYC).", "r²SCAN single point (22 atoms, 5×5×5 k-mesh): 28 s on 4 vCPUs (AMD EPYC).", "Together these used 3.1 vCPU-minutes."]}}